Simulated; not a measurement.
{"formula": "Sr2AuAl", "space_group": "R3m", "property": "relaxed structure and formation energy", "method": {"name": "r²SCAN+rVV10", "program": "our DFT code", "known_error": "On layered crystals in our tests, it missed measured formation enthalpies by 0.08 eV per atom and volumes by 1.9% on average. Its competing phases and elements may have used any of our builds. Put on one zero, their energies agreed within 0.13 meV per atom in nine of ten, but about one magnetic run in fifty ended in another state."}, "notes": ["A learned potential took the relaxation's first steps, and DFT finished it. No distortion of lower symmetry was looked for, except any that an order of spins or orbitals brings, so the crystal may be unstable against one.", "The values with spin–orbit coupling rest on a further run, with no atom moved and the spins started along c. All the others leave it out. In our tests on six compounds, our DFT code and VASP differed by 0.01 eV per atom on average in the coupling's effect on the formation energy.", "The hull is built from a list of measured and predicted phases of these elements, in the same method. Most of those were relaxed by a learned potential and then loosely by DFT, which in a few left the potential's cell as it was.", "In our tests the cohesive energies of 22 transition metals missed by 0.4 eV per atom on average, and a compound carries its elements' errors in proportion.", "The states at the Fermi level are averaged over about 0.1 eV.", "A label such as Sr1 counts that element's sites, in the structure's order.", "The formation energy is relative to fcc Sr (ferromagnetic in r²SCAN+rVV10, unlike the real metal; the moments lower that metal by about 8 meV per Sr atom), fcc Au and fcc Al.", "Our list of phases has no other structure of this formula, so none was compared."], "caution": "Some of these results are doubtful; see the notes after them.", "values": {"formation_energy_eV_per_atom": -0.485, "energy_above_hull_meV_per_atom": 44, "cohesive_energy_eV_per_atom": 3.35, "band_gap_eV": 0.0, "states_at_fermi_level_per_eV_per_atom": 0.68, "unenhanced_sommerfeld_coefficient_mJ_per_K2_per_mol_of_atoms": 1.59, "density_g_per_cm3": 4.72, "volume_Å3_per_atom": 35.1, "magnetic_order": "ferromagnetic", "kind_of_order_is_decided_in_this_method": false, "net_moment_μB_per_formula_unit": 0.18, "formation_energy_with_spin_orbit_eV_per_atom": -0.506, "band_gap_with_spin_orbit_eV": 0.0, "states_at_fermi_level_with_spin_orbit_per_eV_per_atom": 0.61, "dimensions_of_bonding": 2, "is_polar": true, "nearest_neighbours_Å": {"Au–Al": 2.61, "Sr–Au": 3.32, "Sr–Al": 3.33}, "neighbours": {"Sr1": "3 Au at 3.32 Å and 3 Al at 3.33 Å", "Sr2": "3 Al at 3.33 Å and 3 Au at 3.34 Å", "Au": "3 Al at 2.61 Å and 6 Sr (3 at 3.32 and 3 at 3.34 Å)", "Al": "3 Au at 2.61 Å and 6 Sr at 3.33 Å"}, "lowest_mixture_of_other_formulas": [{"formula": "Sr3Au2", "space_group": "R-3", "share_of_atoms": 0.481, "formation_energy_eV_per_atom": -0.659, "structure_is_from": "the Materials Project"}, {"formula": "Sr4Al5", "space_group": "P6_3/mmc", "share_of_atoms": 0.346, "formation_energy_eV_per_atom": -0.288, "structure_is_by_analogy": true}, {"formula": "SrAuAl", "space_group": "P2_13", "share_of_atoms": 0.173, "formation_energy_eV_per_atom": -0.651, "structure_is_from": "Alexandria"}], "energy_above_that_mixture_meV_per_atom": 44}, "structure": {"cell": {"a": 4.514, "c": 23.872}, "sites": [["Sr", "3a", 0, 0, 0], ["Sr", "3a", 0, 0, 0.174], ["Au", "3a", 0, 0, 0.4198], ["Al", "3a", 0, 0, 0.7538]], "relaxed_in": "r²SCAN+rVV10", "before_relaxation": {"source": "a calculated one from the Alexandria database", "space_group": "R3m", "cell": {"a": 4.569, "c": 23.679}, "sites": [["Sr", "3a", 0, 0, 0], ["Sr", "3a", 0, 0, 0.1742], ["Au", "3a", 0, 0, 0.4202], ["Al", "3a", 0, 0, 0.7538]]}}, "notes_on_the_results": {"notes": ["The strongest bonds, judged by their lengths, form layers, and the shortest contact between those is Sr–Sr at 4.61 Å.", "The magnetic order is undecided, since no order with opposed spins was tried. DFT often gives a metal weak moments that the real one lacks, so this one's may not be real."]}, "run_times": {"relaxation_and_ground_state": ["The learned potential PET-MAD, first guess at the structure, which DFT may not use (4 atoms): 10 s on 4 vCPUs (Intel Xeon).", "Our DFT code, r²SCAN+rVV10 single point, 4 runs (4 atoms): from 6 s (256 k-points, light settings) to 17 s (64 k-points, spin-polarised) on 4 vCPUs (AMD EPYC), summing to 52 s.", "Our DFT code, r²SCAN+rVV10 relaxation, 3 runs (4 atoms): from 15 s (1,728 k-points, 5 steps) to 78 s (1,728 k-points, spin-polarised, 4 steps) on 16 vCPUs, summing to 1.9 min.", "Our DFT code, r²SCAN+rVV10 single point with band energies (4 atoms, 1,728 k-points, bands at 180 k-points, spin-polarised): 57 s on 16 vCPUs (Intel Xeon).", "Our DFT code, r²SCAN+rVV10 single point with density of states (4 atoms, 1,323 k-points, spin-polarised): 26 s on 16 vCPUs (AMD EPYC).", "Our DFT code, r²SCAN+rVV10+SOC single point with density of states (4 atoms, 1,323 k-points): 1.9 min on 16 vCPUs (Intel Xeon).", "Together these used 86 vCPU-minutes."]}}